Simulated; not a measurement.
{"formula": "K3GaF6", "space_group": "R-3", "property": "relaxed structure and formation energy", "method": {"name": "r²SCAN", "program": "dft", "known_error": "On oxides and halides in our tests, it missed measured formation enthalpies by 0.07 eV per atom and volumes by 1% on average. Its competing phases and elements may have used any of our builds. Put on one zero, their energies agreed within 0.13 meV per atom in nine of ten, but about one magnetic run in fifty ended in another state."}, "notes": ["A learned potential took the relaxation's first steps, and DFT finished it. No distortion of lower symmetry was looked for, except any that an order of spins or orbitals brings, so the crystal may be unstable against one.", "The hull is built from a list of measured and predicted phases of these elements, in the same method. Most of those were relaxed by a learned potential and then loosely by DFT, which in a few left the potential's cell as it was.", "A label such as K1 counts that element's sites, in the structure's order.", "The formation energy is relative to bcc K, α-Ga and F₂ molecules.", "The gap of a halide in r²SCAN is typically 25 to 35% too narrow, by our tests."], "structure": {"cell": {"a": 6.229, "c": 14.44}, "sites": [["K", "3a", 0, 0, 0], ["K", "6c", 0, 0, 0.259], ["Ga", "3b", 0, 0, 0.5], ["F", "18f", 0.0606, 0.4516, 0.2426]], "relaxed_in": "r²SCAN", "before_relaxation": {"source": "a calculated one from the Open Quantum Materials Database", "space_group": "R-3", "cell": {"a": 6.122, "c": 14.071}, "sites": [["K", "3a", 0, 0, 0], ["K", "6c", 0, 0, 0.2555], ["Ga", "3b", 0, 0, 0.5], ["F", "18f", 0.0542, 0.4449, 0.2439]]}}, "values": {"formation_energy_eV_per_atom": -3.059, "energy_above_hull_meV_per_atom": 0, "cohesive_energy_eV_per_atom": 4.13, "band_gap_eV": 7.07, "gap_is_direct": false, "least_direct_gap_eV": 7.17, "density_g_per_cm3": 3.09, "volume_Å3_per_atom": 16.17, "magnetic_order": "none", "dimensions_of_bonding": 3, "is_polar": false, "nearest_neighbours_Å": {"Ga–F": 1.9, "K–F": 2.54}, "neighbours": {"K1": "6 F at 2.54 Å [KF₆ octahedron, angles 84 to 96°]", "K2": "9 F (3 at 2.66, 3 at 2.84 and 3 at 3.26 Å) [3 more F at 3.63 Å]", "Ga": "6 F at 1.90 Å [GaF₆ octahedron]", "F": "1 Ga at 1.90 Å and 4 K (3 at 2.54 to 2.84 and 1 at 3.26 Å)"}, "shortest_distances_of_other_pairs_Å": {"K–Ga": 3.48, "K–K": 3.74}, "lowest_mixture_of_other_formulas": [{"formula": "K2GaF5", "space_group": "C2/m", "share_of_atoms": 0.8, "formation_energy_eV_per_atom": -3.066, "structure_is_by_analogy": true}, {"formula": "KF", "space_group": "Fm-3m", "share_of_atoms": 0.2, "formation_energy_eV_per_atom": -2.929, "structure_is_from": "the Materials Project"}], "energy_above_that_mixture_meV_per_atom": -20}, "measured": ["Measured on K3GaF6 (Fm-3m): volume 16.26 Å³/atom (diffraction)."], "notes_on_the_results": {"notes": ["Another structure of this formula, in space group I4/m, lies 3 meV per atom below the crystal, which counts as a tie, and its volume is about 2% smaller.", "No moments survive from a start with parallel spins.", "The band gap is indirect, from the zone-boundary point k = (0.5, 0, 0.5) to Γ. The least direct gap lies at Γ. Here k is in the reciprocal axes of the conventional cell."]}, "run_times": {"relaxation_and_ground_state": ["The learned potential PET-MAD, first guess at the structure, which DFT may not use (10 atoms): 14 s on 4 vCPUs (Intel Xeon).", "r²SCAN single point, 2 runs (10 atoms): 11 s (4×4×4 k-mesh, spin-polarised) and 12 s (6×6×6 k-mesh) on 4 vCPUs (Intel Xeon).", "r²SCAN relaxation (10 atoms, 4×4×4 k-mesh, 4 steps): 9 s on 4 vCPUs (Intel Xeon).", "r²SCAN single point with band energies, 2 runs (10 atoms, 4×4×4 k-mesh): 5 s (bands at 25 k-points) and 9 s (bands at 80 k-points) on 4 vCPUs (Intel Xeon).", "Together these used 4.0 vCPU-minutes."]}}